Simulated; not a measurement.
{"formula": "ScAl7N8", "space_group": "Cm", "property": "point defect", "of": {"defect": "Si on Al's site", "site": ["Al", "4b", 0.2544, 0.253, 0.5017]}, "method": {"name": "HSE06 supercell at one k-point, with the atoms relaxed from where r²SCAN left them after a search in PBEsol, and corrected for its size, with r²SCAN's changes of energy in a larger supercell of 128 atoms", "program": "VASP 6.6.1, with our DFT code for the band gap and the permittivities, and pydefect 0.10.1 for the correction", "known_error": "Twenty donors' levels were 0.13 eV from measured ones on average, but the eight deeper than 0.1 eV were 0.3 off and the worst 1.2; those tests had no larger supercell and no relaxation in the hybrid."}, "notes": ["Only the nearest neighbours are listed, so longer bonds may be left out. An element's sites are numbered in the order in which the structure lists them.", "The remaining notes are on the crystal's structure and ground state.", "The gap in r²SCAN is typically 20 to 30% too narrow, by our tests."], "caution": "Some of these results are doubtful; see the notes after them.", "structure": {"cell": {"a": 10.037, "b": 6.321, "c": 7.426, "beta": 132.42}, "sites": [["Sc", "2a", 0, 0, 0], ["Al", "2a", 0.0914, 0, 0.6677], ["Al", "2a", 0.5068, 0, 0.0055], ["Al", "2a", 0.5827, 0, 0.6645], ["Al", "4b", 0.2544, 0.253, 0.5017], ["Al", "4b", 0.3413, 0.2476, 0.1728], ["N", "2a", 0.2063, 0, 1.0004], ["N", "2a", 0.2828, 0, 0.6683], ["N", "2a", 0.7004, 0, 0.0034], ["N", "2a", 0.762, 0, 0.6476], ["N", "4b", 0.0329, 0.2643, 0.1804], ["N", "4b", 0.4455, 0.2523, 0.5033]], "relaxed_in": "r²SCAN", "starting_structure": "an ordered model of a disordered alloy, made by putting other elements into a structure from the Materials Project or the Crystallography Open Database and relaxing it with the learned potential PET-OMat"}, "values": {"host_band_gap_eV": 5.38, "stable_charges": null, "transition_levels": [{"charges": "+1/0", "above_valence_band_eV": null, "below_conduction_band_eV": null}, {"charges": "0/-1", "above_valence_band_eV": null, "below_conduction_band_eV": null}]}, "ground_state": {"method": "r²SCAN", "program": "our DFT code", "energy_above_hull_meV_per_atom": 84, "magnetic_order": "none"}, "notes_on_the_results": {"notes": ["Charges from +1 to −1 were calculated, in a supercell of 64 atoms whose images lie 9.8 Å apart. There, at one mean-value k-point, away from Γ, VASP relaxed 46 defect structures with PBEsol, and then, with r²SCAN, the best at each charge that the defect held. A relaxation stops, often at its first step in the second functional, once it is predicted to gain under 4 meV more in the first or 8 meV in the second, and that gain is counted. One that runs out of steps may have up to 50 meV left. The size correction (after Kumagai and Oba) uses a static permittivity of 8.4 to 10.0 by axis. Each of three sites of Al had its own search through the charges. The numbers here are for the site Al4, on which the defect costs least in r²SCAN, to within 0.05 eV, at a charge of 0. Of the five sites that Al has, only three were calculated.", "VASP then relaxed the perfect cell and four of the defect's structures in HSE06, on the same lattice. The perfect cell's atoms moved by up to 0.01 Å, which gained 0.00 eV, and the defect's structures were given the same moves beforehand. The valence-band top is the perfect cell's highest level, moved by r²SCAN's step from its k-point to the true top. The gap of 5.38 eV is HSE06's by our DFT code on r²SCAN's structure, plus the 0.03 eV by which relaxing widened it at the cell's k-point.", "With r²SCAN, VASP also relaxed the states that are stable or nearly so in a larger supercell, of 128 atoms whose images lie 11.9 Å apart, and corrected them likewise. That changed their energies by +0.01 eV at +1 and +0.02 eV at 0. HSE06 wasn't run in that cell, and its energies at those charges are given the same changes.", "As the Fermi level rises through the gap, the defect's charge seems to go from +1 to 0, then −1. (+1/0) isn't settled: at a charge of 0, the study in r²SCAN, with self-interaction taken out, traps its electron, and the hybrid binds it less than that study does, and by under 0.6 eV if at all, starting from a structure from that study. Whatever that state's energy, the charges +1 and −1 cross 5.22 eV above the valence-band top and 0.16 eV below the conduction-band bottom, so the donor level is at least that deep. (0/−1) isn't settled: at a charge of 0, the study in r²SCAN, with self-interaction taken out, traps its electron, and the hybrid binds it less than that study does, and by under 0.6 eV if at all, starting from a structure from that study. The charge of −1 may not be stable at all, since the state at a charge of 0 may lie lower.", "Counting from the valence-band top, the study from r²SCAN's energies, in HSE06's gap of 5.35 eV on r²SCAN's structure, has (+1/0) at 4.74 eV. That study's energy at a charge of 0 isn't plain r²SCAN's, whose self-interaction tends to spread a carrier. The trapped electron's energy is taken from its orbital, as calculated in the same structure without that carrier. Not all of that study's levels are settled.", "At a charge of +1, it has 4 N at 1.75 to 1.80 Å, where Al had 4 N at 1.87 to 1.92 Å. At a charge of −1, it has 4 N at 1.83 to 2.04 Å, where Al had 4 N at 1.87 to 1.92 Å, and lies 0.4 Å off the site.", "The defect's own relaxation in HSE06 gained 0.00 eV at +1 and 0.01 eV at −1. With self-interaction taken out, the study in r²SCAN traps an electron 0.61 eV from the conduction-band bottom, at a charge of 0. Methods can differ by half an eV or more on such a carrier, even on one structure.", "The levels on the other sites are only for information, and are from r²SCAN's energies in the first supercell, counted from HSE06's valence-band top. On Al2 it costs 0.19 eV more in mid-gap, and has (+1/0) at 4.75 eV. On Al1 it costs 0.25 eV more in mid-gap, and has (+1/0) at 4.91 eV.", "These further numbers aren't settled. A state at a charge of 0 isn't counted, since a carrier is bound less than in r²SCAN with its self-interaction taken out. If it is counted, then by HSE06's own states, at +1, 0 and −1, (+1/0) lies 0.21 eV below the conduction-band bottom, and (0/−1) lies 0.12 eV below the conduction-band bottom.", "No starting structure put a second electron into the first one's distortion, so a state with two may lie lower than any here, which would deepen its level or add one.", "HSE06 often makes so wide a gap too narrow, by a few tenths of an eV or, in the widest, by over 2 eV, so levels may lie further from one edge or both than is given, and one just inside the true gap may be missed."]}, "run_times": {"this_property": ["Our DFT code, r²SCAN single point (16 atoms, 63 k-points): 8 s on 4 vCPUs (AMD EPYC).", "Our DFT code, HSE06 single point with band energies (16 atoms, 32 k-points, bands at 3 k-points): 47 s on 16 vCPUs (AMD EPYC).", "Our DFT code, r²SCAN single point with band energies (16 atoms, 108 k-points, bands at 4 k-points): 12 s on 4 vCPUs (AMD EPYC).", "Our DFT code, r²SCAN DFPT Γ-point phonons, permittivity and Born charges with their ground state (16 atoms, 63 k-points, 63-point k-mesh for the density and further k-points of its own for the field's response): 95 s on 16 vCPUs (Intel Xeon).", "pydefect, finite-size charge corrections, 67 runs: 2 to 3 s each on 4 vCPUs, summing to 2.3 min.", "Its runs, timed or not, include those on the perfect crystal, and the semilocal search for the defect's structures."]}}